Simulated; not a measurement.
{"material": "amorphous SiO₂/largely crystalline HfO₂ with an oxide layer of 75% Ag and 25% Sr", "family": "dipole layers between amorphous silica and largely crystalline hafnia", "design": {"dopant": "Ag", "codopant": "Sr", "share": 25}, "added_cations_1e14_per_cm2": {"Ag": 5.44, "Sr": 1.81}, "method": "Learned potentials made this structure. NEP89 quenched the two films, and PET-MAD relaxed them, and then, with every mass set to 25 u, melted the middle of the stack at 5000 K, held it at 3200 K for 4.5 ps, cooled it to 1400 K in 9 ps and then to 100 K, and relaxed it. r²SCAN at 500 eV (PAW, Γ point, dipole correction) then relaxed it for up to 12 steps, towards 0.12 eV/Å. Atoms tagged 0 stayed where the potentials put them, and those tagged 2 moved as one body. The undoped stacks' and crystalline oxides' values were calculated beforehand in the DFT code, with the same PAW files. A threshold shift is the vacuum step of a blank, which is the same stack with a layer of HfO₂, less this stack's.", "check_against_measurements": "This method missed its check: for six elements, differences between mean shifts were 0.32 V off, where 0.25 was allowed and predicting no change gives 0.44. That supports a large change's direction, and not its size. The other quantities are unchecked. No measured shift was compared for Ag. Measured with Sr alone, in other stacks: the most negative of five caps of unknown dose (Kirsch et al., Applied Physics Letters, 2008), whose shifts were 0.25 to 0.6 V in size (Sivasubramani et al., VLSI Symposium 2007).", "limits": "There is no silicon channel, gate metal or fixed charge, and the layer was put at the interface by hand. The potentials have no explicit long-range electrostatics. PET-MAD's energies favour large dipoles more than r²SCAN's do, so it probably exaggerates differences between layers. The slab's free faces can set its gap. The melt's height is fixed by an assumed volume for each oxide, which the added thickness mostly repeats.", "note": "This is one small glass. Its step scatters from glass to glass by 0.6 to 1.2 V, depending on the layer, so only the mean of many is a prediction. A state's shares are as the DFT code divides it among the atoms, and another division would give other shares.", "zero_of_the_shifts": "The blank only adds HfO₂ to HfO₂, which should shift nothing, yet its vacuum step lies 0.26 ± 0.05 V from that of the stack with no layer, for an unknown cause. So the zero of these shifts is unsure by about that much, and those from the blank were mostly more negative than the measured ones.", "threshold_shift_of_all_cells_V": {"mean": -1.051, "standard_error": 0.075, "cells": 123, "mean_from_the_stack_with_no_layer": -0.787}, "r2SCAN": {"vacuum_step_hafnia_less_silica_eV": -0.745, "slab_gap_eV": 2.338, "highest_filled_state_shares": {"O": 0.39, "Si": 0.0, "Hf": 0.03, "Ag": 0.58, "Sr": 0.0}, "lowest_empty_state_shares": {"O": 0.43, "Si": 0.04, "Hf": 0.03, "Ag": 0.48, "Sr": 0.02}, "threshold_shift_V": -0.231, "largest_force_left_eV_per_angstrom": 0.082, "dopants": {"Ag": {"effective_coordination_number": 2.31, "oxygen_bond_angstrom": 2.19, "share_of_its_oxygens_on_Si": 0.56, "share_of_its_oxygens_on_Hf": 0.44}, "Sr": {"effective_coordination_number": 5.24, "oxygen_bond_angstrom": 2.529, "share_of_its_oxygens_on_Si": 0.22, "share_of_its_oxygens_on_Hf": 0.78}}, "Si_O_Si_bridges": 46, "oxygens_on_one_Si": 4, "O_O_bonds": 0}, "structure_from_the_learned_potentials": {"cell_angstrom": [10.5, 10.5, 29.0], "elements": "O O O O O O Si O Si Si Si O O O O O Si Si Si O O O O O O Si Si Si O O O Si O O O O Si O O O O Si O O O O Si Si O O Si Si O O Si O O O O O Si Si Si Si O O O Si O O O Si O O Hf O O Hf O Hf O O O Hf O Hf O O O O Hf O Hf Hf Hf Hf O O O O O O Hf O O O Hf O Hf O O O O Hf O O Hf Hf O O O Hf O O Hf O Hf O O O Hf Hf O O O Hf Hf O O O O Hf O O O O Ag O Sr Sr Ag Ag Ag O O Ag Ag", "tags": "1011100110110100010100100110001000010111100100001000111100111110010101012111221222212211122121112112112221111211222212122112211221112212211122211111111111111", "positions_angstrom": [[7.844, 2.754, 9.702], [5.072, 6.774, 6.605], [5.497, 3.934, 10.009], [7.58, 4.414, 11.603], [0.378, 8.318, 12.182], [7.881, 7.636, 6.268], [1.552, 8.604, 6.61], [6.297, 8.657, 10.926], [4.387, 5.121, 9.83], [4.148, 9.952, 6.442], [7.761, 0.892, 11.793], [5.156, 6.485, 10.217], [2.979, 3.093, 6.512], [0.846, 0.52, 12.609], [3.766, 5.393, 8.334], [9.77, 1.144, 8.699], [4.413, 2.364, 6.743], [6.317, 9.018, 12.505], [8.202, 1.289, 9.103], [1.691, 3.254, 12.525], [1.189, 4.68, 8.094], [5.832, 3.13, 6.435], [2.66, 9.397, 11.769], [2.469, 7.542, 7.474], [9.342, 5.638, 5.546], [0.591, 6.724, 11.73], [3.762, 0.089, 11.948], [9.357, 4.074, 5.993], [6.7, 7.83, 8.459], [0.802, 9.751, 7.474], [0.936, 6.624, 10.136], [0.252, 5.694, 8.955], [4.373, 0.968, 5.895], [9.897, 6.681, 7.954], [2.63, 5.498, 6.012], [7.839, 6.63, 10.33], [3.447, 0.871, 8.896], [6.45, 2.004, 11.764], [0.624, 9.932, 10.123], [3.234, 4.735, 10.899], [9.649, 6.038, 12.106], [7.42, 2.819, 6.715], [1.883, 1.278, 8.713], [1.432, 1.99, 14.832], [0.444, 3.66, 5.905], [4.423, 2.023, 8.332], [1.805, 4.212, 6.637], [0.62, 0.262, 8.713], [7.516, 10.108, 12.757], [3.784, 10.035, 8.035], [9.432, 7.019, 6.414], [6.34, 7.835, 6.882], [4.988, 9.915, 12.699], [9.685, 4.816, 9.833], [6.472, 7.396, 9.983], [3.717, 4.628, 13.62], [8.34, 2.939, 5.307], [7.462, 1.465, 7.648], [6.437, 7.753, 13.442], [3.901, 0.688, 10.443], [1.729, 1.763, 13.28], [8.677, 5.422, 10.941], [2.631, 4.596, 12.41], [3.541, 6.37, 7.06], [8.438, 3.956, 7.391], [7.778, 0.256, 10.245], [2.795, 9.296, 5.737], [6.759, 3.258, 10.753], [5.598, 9.187, 6.317], [9.072, 1.679, 12.144], [0.24, 7.899, 5.871], [1.09, 9.736, 11.651], [7.694, 3.08, 21.675], [0.472, 6.63, 18.097], [1.995, 6.778, 19.612], [1.195, 3.613, 17.626], [7.693, 10.081, 21.675], [3.855, 1.327, 22.172], [1.192, 1.435, 19.314], [1.19, 6.576, 23.267], [7.737, 1.329, 23.632], [10.222, 6.578, 21.873], [10.221, 3.077, 21.875], [7.694, 2.867, 19.562], [2.484, 4.826, 23.643], [1.19, 3.076, 23.268], [1.102, 9.76, 17.636], [6.374, 1.365, 19.982], [8.918, 1.34, 20.075], [7.737, 4.828, 23.63], [6.444, 3.075, 23.262], [3.496, 8.383, 19.943], [9.107, 4.827, 22.159], [2.272, 3.106, 19.499], [4.693, 5.195, 18.445], [7.721, 10.206, 19.538], [0.044, 1.326, 23.688], [3.3, 6.634, 18.006], [6.464, 4.555, 19.256], [5.297, 1.325, 23.693], [6.531, 2.422, 17.662], [8.323, 5.815, 17.714], [1.19, 10.075, 23.268], [0.043, 4.827, 23.689], [2.443, 6.58, 21.686], [3.851, 3.102, 18.116], [7.266, 4.195, 16.866], [1.094, 4.836, 19.885], [4.988, 1.289, 18.541], [10.22, 10.076, 21.876], [9.369, 8.218, 16.153], [3.635, 1.367, 20.068], [4.968, 10.076, 21.88], [6.444, 6.575, 23.261], [2.484, 1.329, 23.644], [5.297, 8.325, 23.693], [4.601, 8.463, 18.0], [9.107, 1.326, 22.16], [0.906, 8.478, 19.812], [2.442, 3.081, 21.684], [7.694, 6.58, 21.674], [7.581, 6.382, 19.519], [6.06, 9.86, 18.459], [2.485, 8.328, 23.641], [3.856, 8.326, 22.17], [8.545, 8.224, 19.745], [10.106, 8.561, 17.956], [5.297, 4.826, 23.692], [7.736, 8.328, 23.629], [8.911, 3.25, 17.875], [2.128, 10.147, 19.433], [10.244, 4.798, 18.385], [0.043, 8.325, 23.69], [4.968, 3.076, 21.88], [8.901, 4.782, 20.05], [6.444, 10.075, 23.262], [9.108, 8.326, 22.159], [1.704, 5.956, 12.603], [8.914, 10.224, 18.002], [5.799, 6.978, 18.879], [4.968, 6.575, 21.878], [3.855, 4.826, 22.171], [2.442, 10.082, 21.685], [3.61, 4.852, 20.081], [3.627, 10.321, 17.968], [5.108, 8.088, 16.19], [8.761, 2.904, 13.737], [7.939, 4.249, 15.049], [2.912, 3.664, 15.845], [0.056, 1.396, 17.047], [9.846, 8.416, 14.171], [7.746, 6.251, 14.201], [7.241, 8.266, 16.096], [3.266, 1.258, 12.961], [5.361, 4.802, 16.57], [5.915, 4.078, 13.702], [4.688, 6.605, 14.596]]}, "structure_after_r2SCAN": {"cell_angstrom": [10.5, 10.5, 29.0], "elements": "O O O O O O Si O Si Si Si O O O O O Si Si Si O O O O O O Si Si Si O O O Si O O O O Si O O O O Si O O O O Si Si O O Si Si O O Si O O O O O Si Si Si Si O O O Si O O O Si O O Hf O O Hf O Hf O O O Hf O Hf O O O O Hf O Hf Hf Hf Hf O O O O O O Hf O O O Hf O Hf O O O O Hf O O Hf Hf O O O Hf O O Hf O Hf O O O Hf Hf O O O Hf Hf O O O O Hf O O O O Ag O Sr Sr Ag Ag Ag O O Ag Ag", "tags": "1011100110110100010100100110001000010111100100001000111100111110010101012111221222212211122121112112112221111211222212122112211221112212211122211111111111111", "positions_angstrom": [[7.854, 2.757, 9.69], [5.072, 6.774, 6.605], [5.503, 3.937, 9.968], [7.559, 4.44, 11.564], [0.364, 8.3, 12.154], [7.881, 7.636, 6.268], [1.552, 8.604, 6.61], [6.16, 8.742, 10.873], [4.393, 5.122, 9.82], [4.148, 9.952, 6.442], [7.723, 0.895, 11.778], [5.157, 6.482, 10.218], [2.979, 3.093, 6.512], [0.771, 0.512, 12.534], [3.766, 5.393, 8.334], [9.77, 1.144, 8.699], [4.413, 2.364, 6.743], [6.233, 9.056, 12.471], [8.202, 1.289, 9.103], [1.589, 3.252, 12.388], [1.189, 4.68, 8.094], [5.832, 3.13, 6.435], [2.637, 9.402, 11.767], [2.469, 7.542, 7.474], [9.342, 5.638, 5.546], [0.586, 6.715, 11.715], [3.708, 0.121, 11.955], [9.357, 4.074, 5.993], [6.7, 7.83, 8.459], [0.802, 9.751, 7.474], [0.944, 6.612, 10.124], [0.252, 5.694, 8.955], [4.373, 0.968, 5.895], [9.897, 6.681, 7.954], [2.63, 5.498, 6.012], [7.822, 6.738, 10.42], [3.447, 0.871, 8.896], [6.427, 2.01, 11.718], [0.619, 9.888, 10.087], [3.219, 4.719, 10.849], [9.653, 6.026, 12.1], [7.42, 2.819, 6.715], [1.883, 1.278, 8.713], [1.253, 2.04, 14.723], [0.444, 3.66, 5.905], [4.423, 2.023, 8.332], [1.805, 4.212, 6.637], [0.62, 0.262, 8.713], [7.463, 10.109, 12.725], [3.784, 10.035, 8.035], [9.432, 7.019, 6.414], [6.34, 7.835, 6.882], [4.943, 9.996, 12.732], [9.632, 4.859, 9.806], [6.437, 7.445, 9.996], [3.638, 4.54, 13.556], [8.34, 2.939, 5.307], [7.462, 1.465, 7.648], [6.335, 7.746, 13.334], [3.88, 0.694, 10.443], [1.613, 1.785, 13.193], [8.648, 5.471, 10.936], [2.578, 4.559, 12.336], [3.541, 6.37, 7.06], [8.438, 3.956, 7.391], [7.776, 0.254, 10.235], [2.795, 9.296, 5.737], [6.759, 3.268, 10.725], [5.598, 9.187, 6.317], [9.03, 1.69, 12.131], [0.24, 7.899, 5.871], [1.066, 9.716, 11.622], [7.388, 3.095, 21.54], [0.204, 6.643, 17.971], [1.722, 6.784, 19.476], [0.909, 3.638, 17.503], [7.387, 10.096, 21.54], [3.549, 1.342, 22.037], [0.905, 1.455, 19.189], [0.884, 6.591, 23.132], [7.431, 1.344, 23.497], [9.916, 6.593, 21.738], [9.915, 3.092, 21.74], [7.403, 2.872, 19.439], [2.178, 4.841, 23.508], [0.884, 3.091, 23.132], [0.821, 9.788, 17.512], [6.077, 1.383, 19.844], [8.623, 1.354, 19.937], [7.431, 4.843, 23.495], [6.138, 3.09, 23.126], [3.211, 8.395, 19.8], [8.801, 4.842, 22.024], [1.984, 3.121, 19.37], [4.417, 5.211, 18.315], [7.437, 10.214, 19.404], [-0.262, 1.341, 23.553], [3.022, 6.639, 17.86], [6.203, 4.569, 19.074], [4.991, 1.34, 23.558], [6.241, 2.416, 17.506], [8.053, 5.848, 17.586], [0.884, 10.09, 23.133], [-0.263, 4.842, 23.554], [2.137, 6.594, 21.551], [3.569, 3.128, 17.993], [6.993, 4.202, 16.759], [0.798, 4.845, 19.772], [4.709, 1.294, 18.4], [9.914, 10.091, 21.741], [9.14, 8.226, 16.027], [3.344, 1.378, 19.924], [4.662, 10.091, 21.745], [6.138, 6.59, 23.126], [2.178, 1.344, 23.509], [4.991, 8.34, 23.558], [4.326, 8.476, 17.869], [8.801, 1.342, 22.025], [0.628, 8.493, 19.679], [2.136, 3.096, 21.549], [7.388, 6.595, 21.539], [7.295, 6.398, 19.386], [5.776, 9.867, 18.344], [2.179, 8.343, 23.506], [3.55, 8.341, 22.035], [8.265, 8.238, 19.611], [9.839, 8.579, 17.852], [4.991, 4.841, 23.557], [7.43, 8.342, 23.494], [8.622, 3.275, 17.763], [1.852, 10.166, 19.297], [9.965, 4.823, 18.274], [-0.263, 8.34, 23.554], [4.662, 3.091, 21.745], [8.61, 4.802, 19.923], [6.138, 10.09, 23.127], [8.802, 8.341, 22.024], [1.703, 5.945, 12.573], [8.631, 10.237, 17.872], [5.514, 6.991, 18.757], [4.662, 6.59, 21.743], [3.549, 4.841, 22.036], [2.136, 10.097, 21.55], [3.317, 4.882, 19.939], [3.348, 10.324, 17.828], [4.862, 8.109, 16.063], [8.675, 2.918, 13.708], [7.749, 4.244, 14.967], [2.652, 3.743, 15.762], [-0.233, 1.418, 16.937], [9.772, 8.343, 14.098], [7.624, 6.258, 14.12], [7.001, 8.255, 15.998], [3.162, 1.292, 12.932], [5.098, 4.832, 16.438], [5.793, 4.054, 13.661], [4.547, 6.579, 14.513]]}, "run_times": ["melt and quench of 2 cells with the learned potential PET-MAD, 64 runs (157 atoms): 2,708 to 5,599 s each on 4 vCPUs (AMD EPYC, Intel Xeon).", "r²SCAN relaxation, 125 runs (157 atoms): 108 to 845 s each on 16 vCPUs (AMD EPYC, Intel Xeon).", "HSE06 single point, 4 runs (157 atoms): 424 to 968 s each on 16 vCPUs (AMD EPYC, Intel Xeon)."]}